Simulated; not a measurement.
{"formula": "Rb2CuI2Cl2", "space_group": "Cmce", "property": "relaxed structure and formation energy", "method": {"name": "r²SCAN+rVV10", "program": "dft"}, "notes": ["A learned potential took the relaxation's first steps, and DFT finished it. No distortion of lower symmetry was looked for, except any that an order of spins or orbitals brings, so the crystal may be unstable against one.", "The values with spin–orbit coupling rest on a further run, with no atom moved and the spins started along c. All the others leave it out.", "The hull is built from a list of measured and predicted phases of these elements, in the same method. Most of those were relaxed by a learned potential and then loosely by DFT, which in a few left the potential's cell as it was.", "In our tests the cohesive energies of 22 transition metals missed by 0.4 eV per atom on average, and a compound carries its elements' errors in proportion.", "The formation energy is relative to bcc Rb, fcc Cu, solid I₂ and Cl₂ molecules.", "Our list of phases has no other structure of this formula, so none was compared.", "r²SCAN binds monovalent Cu in halides too weakly against divalent Cu and the metal, by 0.3 to 0.5 eV for each Cu atom in our tests against measurement. So it makes the real CuCl, CuBr and CuI unstable, and halides with less Cu too stable.", "Its gap is called direct or indirect in the zone of the magnetic cell, which is twice as large as the crystal's primitive cell and folds its bands.", "Without a U, the gap in r²SCAN+rVV10 of a compound with moments on an open d shell can be several times too narrow.", "r²SCAN+rVV10 can choose the wrong magnetic order, or give one to a crystal that really has none."], "structure": {"cell": {"a": 17.153, "b": 7.316, "c": 7.316}, "sites": [["Rb", "8d", 0.3753, 0, 0], ["Cu", "4a", 0, 0, 0], ["I", "8d", 0.1601, 0, 0], ["Cl", "8f", 0, 0.2172, 0.2172]], "relaxed_in": "r²SCAN+rVV10", "before_relaxation": {"source": "a calculated one, made by putting other elements into a structure from the Materials Project or the Crystallography Open Database and relaxing it with the learned potential PET-OMat", "space_group": "Cmce", "cell": {"a": 17.615, "b": 7.602, "c": 7.604}, "sites": [["Rb", "8d", 0.3765, 0, 0], ["Cu", "4a", 0, 0, 0], ["I", "8d", 0.1574, 0, 0], ["Cl", "8f", 0, 0.2087, 0.2091]]}}, "values": {"formation_energy_eV_per_atom": -1.385, "energy_above_hull_meV_per_atom": 0, "cohesive_energy_eV_per_atom": 3.0, "band_gap_eV": 0.83, "gap_is_direct": false, "least_direct_gap_eV": 0.85, "density_g_per_cm3": 4.05, "volume_Å3_per_atom": 32.79, "magnetic_order": "antiferromagnetic", "kind_of_order_is_decided_in_this_method": true, "net_moment_μB_per_formula_unit": 0.0, "formation_energy_with_spin_orbit_eV_per_atom": -1.381, "band_gap_with_spin_orbit_eV": 0.77, "dimensions_of_bonding": 3, "is_polar": false, "nearest_neighbours_Å": {"Cu–Cl": 2.25, "Cu–I": 2.75, "Rb–Cl": 3.37}, "neighbours": {"Rb": "4 Cl at 3.37 Å and 5 I (1 at 3.69 and 4 at 3.71 Å)", "Cu": "4 Cl (2 at 2.25 and 2 at 2.93 Å, the nearest two 180° apart) and 2 I at 2.75 Å [CuCl₄I₂ octahedron, uneven bonds]", "I": "1 Cu at 2.75 Å and 5 Rb (1 at 3.69 and 4 at 3.71 Å)", "Cl": "2 Cu at 2.25 and 2.93 Å (180° apart) and 4 Rb at 3.37 Å"}, "lowest_mixture_of_other_formulas": [{"formula": "RbCl", "space_group": "Pm-3m", "share_of_atoms": 0.408, "formation_energy_eV_per_atom": -2.282, "structure_is_from": "the Materials Project"}, {"formula": "Cu3I4", "space_group": "P-43m", "share_of_atoms": 0.286, "formation_energy_eV_per_atom": -0.217, "structure_is_from": "OQMD"}, {"formula": "RbI3", "space_group": "Pnma", "share_of_atoms": 0.163, "formation_energy_eV_per_atom": -0.905, "structure_is_from": "the Materials Project"}, {"formula": "Rb2CuCl4", "space_group": "Cmce", "share_of_atoms": 0.143, "formation_energy_eV_per_atom": -1.693, "structure_is_from": "the Materials Project"}], "energy_above_that_mixture_meV_per_atom": -2}, "notes_on_the_results": {"notes": ["Through its 2 I and 4 Cl, Cu shares corners with 4 Cu (Cu–Cl–Cu 180°). That count leaves out Rb.", "The RbCl in the mixture lies 5 meV per atom below its usual form, which is in space group Fm-3m (COD 9009736)."], "on_the_method": {"known_error": "On compounds with a large volume per atom in our tests, it missed measured formation enthalpies by 0.06 eV per atom and volumes by 1.7% on average. Its competing phases and elements may have used any of our builds. Put on one zero, their energies agreed within 0.13 meV per atom in nine of ten, but about one magnetic run in fifty ended in another state."}}, "run_times": {"relaxation_and_ground_state": ["The learned potential PET-MAD, first guess at the structure, which DFT may not use (14 atoms): 13 s on 4 vCPUs (AMD EPYC).", "r²SCAN+rVV10 single point, 2 runs (14 atoms): 24 s (48 k-points, light settings) and 30 s (3×3×3 k-mesh, spin-polarised) on 4 vCPUs (Intel Xeon).", "r²SCAN+rVV10 single point, 13 runs (spin-polarised): from 13 s (14 atoms, 48 k-points, light settings) to 36 s (28 atoms, 48 k-points) on 16 vCPUs (Intel Xeon), summing to 5.1 min.", "r²SCAN+rVV10 relaxation (14 atoms, 36 k-points, spin-polarised, 6 steps): 33 s on 16 vCPUs (Intel Xeon).", "r²SCAN+rVV10 single point with band energies, 4 runs (28 atoms, spin-polarised): from 43 s (18 k-points, bands at 15 k-points) to 3.1 min (48 k-points, bands at 74 k-points) on 16 vCPUs (Intel Xeon), summing to 6.9 min.", "r²SCAN+rVV10+SOC single point with band energies (28 atoms, 18 k-points, bands at 15 k-points): 93 s on 16 vCPUs (Intel Xeon).", "Together these used 3.8 vCPU-hours."]}}